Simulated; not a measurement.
{"formula": "RbAlSiO4", "space_group": "Pna2_1", "property": "lattice thermal conductivity", "of": {"temperature_K": 300}, "method": {"name": "the phonons' Boltzmann equation with three-phonon, four-phonon and isotope scattering, and wave-like tunnelling between branches, on forces from r²SCAN", "program": "The DFT code, and phono3py 4.13, with our own scripts for the force constants, the four-phonon rates and the isotopes' scattering", "known_error": "In our test of r²SCAN near 300 K on 44 crystals that are bonded in three dimensions, it lay typically 13% above single crystals' measured values and 50% above polycrystals', and one in ten was off by a factor of 2. Our first tests had four-phonon rates from the quartic constants alone. With this record's method, on r²SCAN's or r²SCAN+rVV10's forces from the DFT code, 68 crystals' conductivities near 300 K lay a median of 12% above their measured values, and missed them by a factor of 1.3 on average. Most of those have no molecular ion."}, "notes": ["The crystal is taken as perfectly ordered, and any mixing of its elements on one kind of site, as in a solid solution, would usually lower the conductivity, and greatly if their masses differ widely.", "The conductivity is a mean over directions, for the perfect lattice as it is at 0 K, whether or not that survives to this temperature.", "The force constants were fitted to the forces in 70 randomly displaced supercells, with Born charges found by perturbation theory with r²SCAN.", "The strongest bonds set the cubic forces' share, which says little of a loosely held atom.", "The carriers' medians are weighted by the heat that each mode carries, and that of the free path needn't be the product of the other two. These medians follow whichever modes still carry the heat, so more scattering can raise them.", "The carriers' speed along a direction is only its part that way, and the figures that name no direction are of the mean.", "Branches are counted from the lowest at each wavevector.", "The phonons' mesh has 225 wavevectors, and a listed mode's share of the heat is that of all its equivalent wavevectors together. The modes nearest Γ also stand for the longer waves that the mesh misses, so their shares, and those of the lowest frequencies, depend on the mesh.", "Tunnelling between branches is in the conductivity, and is left out of the shares of the heat and of the medians.", "An element's sites are numbered in the order in which the structure lists them.", "Wavevectors q are in the reciprocal axes of the conventional cell.", "The remaining notes are on the crystal's structure and ground state.", "The gap in r²SCAN is typically 20 to 30% too narrow, by our tests."], "values": {"conductivity_W_per_m_K": 1.8, "conductivity_by_axis_W_per_m_K": {"a": 1.1, "b": 2.2, "c": 2.2}, "isotopically_pure_conductivity_W_per_m_K": 1.8, "conductivity_in_100_nm_grains_W_per_m_K": 1.7, "conductivity_by_axis_within_one_100_nm_grain_W_per_m_K": {"a": 1.1, "b": 2.0, "c": 2.1}, "frequency_below_which_heat_is_carried_in_100_nm_grains_cm-1": {"50%": 177, "90%": 537}, "percent_of_heat_by_the_lowest_three_branches_in_100_nm_grains": 18, "lattice_thermal_diffusivity_mm2_per_s": 1.0, "isochoric_heat_capacity_MJ_per_m3_K": 1.84, "heat_carriers": {"median_free_path_nm": null, "median_speed_km_per_s": 2.4, "median_lifetime_ps": null, "percent_of_heat_capacity_that_carries_half_the_heat": null}, "heat_carriers_along_the_best_direction": {"median_speed_km_per_s": 1.9, "median_lifetime_ps": null, "percent_of_heat_capacity_that_carries_half_the_heat": null}, "heat_carriers_along_the_worst_direction": {"median_speed_km_per_s": 1.5, "median_lifetime_ps": null, "percent_of_heat_capacity_that_carries_half_the_heat": null}, "frequency_below_which_heat_is_carried_cm-1": {"50%": 155, "90%": 528}, "percent_of_heat_by_frequency_cm-1": {"0 to 100": 37, "100 to 200": 21, "200 to 300": 17, "300 to 400": 6, "400 to 500": 7, "500 to 600": 6, "600 to 700": 4, "over 700": 2}, "percent_of_heat_by_branch": {"1": 11, "2": 10, "3": 2, "4": 3, "5": 2, "6": 1, "7 to 84": 71}, "modes_that_carry_the_most_heat": [{"branch": 1, "at": "q = (0, 1/5, 0)", "equivalent_wavevectors": 2, "frequency_cm-1": 25, "speed_km_per_s": 3.3, "lifetime_ps": null, "percent_of_heat": null}, {"branch": 2, "at": "q = (0, 1/5, 0)", "equivalent_wavevectors": 2, "frequency_cm-1": 26, "speed_km_per_s": 3.2, "lifetime_ps": null, "percent_of_heat": null}, {"branch": 2, "at": "q = (0, 0, 1/9)", "equivalent_wavevectors": 2, "frequency_cm-1": 25, "speed_km_per_s": 3.2, "lifetime_ps": null, "percent_of_heat": null}, {"branch": 2, "at": "q = (0, 1/5, 1/9)", "equivalent_wavevectors": 4, "frequency_cm-1": 31, "speed_km_per_s": 3.0, "lifetime_ps": null, "percent_of_heat": null}, {"branch": 4, "at": "q = (0, 0, 1/9)", "equivalent_wavevectors": 2, "frequency_cm-1": 40, "speed_km_per_s": 4.7, "lifetime_ps": null, "percent_of_heat": null}, {"branch": 2, "at": "q = (1/5, 0, 0)", "equivalent_wavevectors": 2, "frequency_cm-1": 25, "speed_km_per_s": 2.8, "lifetime_ps": null, "percent_of_heat": null}, {"branch": 2, "at": "q = (1/5, 1/5, 0)", "equivalent_wavevectors": 4, "frequency_cm-1": 33, "speed_km_per_s": 2.7, "lifetime_ps": null, "percent_of_heat": null}, {"branch": 1, "at": "q = (0, 0, 1/9)", "equivalent_wavevectors": 2, "frequency_cm-1": 19, "speed_km_per_s": 3.0, "lifetime_ps": null, "percent_of_heat": null}], "heat_capacity_weighted_anharmonic_linewidth_percent_of_frequency": 3.4, "cubic_forces_at_classical_thermal_displacements_percent_of_harmonic": 14, "four_phonon_percent_of_heat_carrying_phonons_scattering": 13, "tunnelling_percent_of_conductivity": 24}, "structure": {"cell": {"a": 8.756, "b": 9.209, "c": 5.324}, "sites": [["Rb", "4a", 0.0011, 0.2065, 0], ["Al", "4a", 0.1875, 0.5832, 0.0196], ["Si", "4a", 0.1934, 0.416, 0.52], ["O", "4a", 0.0097, 0.415, 0.5184], ["O", "4a", 0.2423, 0.9595, 0.743], ["O", "4a", 0.2429, 0.0337, 0.2237], ["O", "4a", 0.2476, 0.7564, 0.1024]], "relaxed_in": "r²SCAN", "starting_structure": "a calculated one from the Materials Project"}, "ground_state": {"method": "r²SCAN", "program": "dft", "energy_above_hull_meV_per_atom": 0, "magnetic_order": "none"}, "notes_on_the_results": {"notes": ["The isotopes' scattering is by Tamura's formula, with each atom's density of modes from our own sum over 11,904 wavevectors, in place of phono3py's widths.", "The four-phonon rates are our own sum of the golden rule. Beside the quartic constants, their amplitude has the cubic ones in second order, which cancel much of the quartic term where stiff bonds swing.", "Resonances, which the three-phonon rates already count, are subtracted from the four-phonon ones, and a rate that then falls below zero is set to zero.", "The value along b is rough, since in the relaxation-time approximation it changes by 22% between a coarser mesh of phonons and this one.", "In a piezoelectric crystal single modes' lifetimes are sensitive to the dynamical quadrupoles, which are left out. So the listed modes have no lifetimes or shares of the heat, and only the speed is given for the carriers.", "The conductivity would be 14% higher without four-phonon scattering, and 2% lower in the relaxation-time approximation.", "Our own correction for the longest sound waves, which phono3py's mesh samples poorly, gives 6% of the conductivity.", "The grains' walls are taken to scatter every phonon. The conductivity in grains includes 0.45 W/(m K) of tunnelling, which was calculated again with the walls' scattering added to the modes' widths. The values by axis within one grain include tunnelling.", "Tunnelling isn't calculated again for the mean values without four-phonon scattering and with one isotope of each element, but is held at 0.45 W/(m K).", "By the fitted force constants, the lowest optical mode at Γ is 29 cm⁻¹, with 60% of its kinetic energy on O (27% on O1 and 18% on O4) and 35% on Rb; and the lowest mode of the waves that double the cell, at q = (1/2, 0, 0), is 40 cm⁻¹, with 68% of its kinetic energy on Rb and 20% on O. Under 40 cm⁻¹ the fit can be off by tens of cm⁻¹, and can hide a weak instability. A mode can be low because its atoms are heavy, so these shares needn't show which atom is held most loosely.", "A separate calculation of its harmonic spectrum, by frozen waves, found no imaginary mode at its own wavevectors."]}, "run_times": {"this_property": ["Drawing of randomly displaced supercells: 3 s on 4 vCPUs (AMD EPYC).", "r²SCAN single point, 74 runs: from 6 s (140 atoms, 1 k-point) to 26 s (140 atoms, 4 k-points) on 16 vCPUs (AMD EPYC), summing to 17 min.", "r²SCAN DFPT permittivity and Born charges with their ground state (28 atoms, 24 k-points, further k-points of its own for the field's response): 19 s on 16 vCPUs (AMD EPYC).", "phono3py and our own script, phonon Boltzmann transport with three-phonon scattering and randomly sampled four-phonon processes, after a fit of force constants to given forces (28 atoms, 225 three-phonon q-points): 15 min on 16 vCPUs (AMD EPYC).", "Together these used 8.7 vCPU-hours."]}}